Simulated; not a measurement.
{"material": "CaPd2P2", "space_group": "I4/mmm (139)", "method": "Plane-wave PAW DFT in our DFT code, on a perfect, fully ordered crystal, which may really be disordered, or stable only at another pressure or temperature. The main method, r²SCAN, relaxed it at 0 K within its space group, and searched its primitive cell for a lower electronic or magnetic state. Its Fermi surface is in r²SCAN, PBEsol, LAK (the meta-GGA of Lebeda, Aschebrock and Kümmel), HSE06 and r²SCAN with spin–orbit coupling, all from that structure and any moments, with no further search. Spin–orbit coupling is left out unless it's named. The interpolated bands were cut into sheets at a row of energies, for a thermal mean at 295 K, and Chambers's formula was summed over the electrons' semiclassical orbits on them, without magnetic breakdown. Except in any section on phonons, the scattering isn't calculated. Every state is assumed to have either the same mean free path λ or the same relaxation time, whose size then cancels from the weak-field Hall coefficient.", "definitions": "The Hall tensor R is that of E = (R B) × J, and is negative for electrons. Its mean is a third of its trace. The Hall density is 1/|eR|, from that mean, and counts the carriers only for a single round pocket. ρλ is the resistivity times an equal path, and its mean is that of the mean conductivity. The Hall mobility is the size of the mean R over the mean resistivity, so in an anisotropic metal it mixes directions. It's left out where the anisotropy is extreme, or puts it above the mobility for every choice of axes. The ballistic conductance is per area of the named plane. x lies along a, y in the plane of a and b, and z at right angles to both.", "tests": "Our tests, as shares of a Hall tensor's largest component (or of 0.5e-10 m³/C, if that is more), for assumed scattering: in the main method, finer meshes and sheets moved about 4,000 metals' tensors at 0 K by a median 0.3%, about one in 100 by over 10%, and the worst by 56%. Our own sum over the triangles stands in for the orbits where the usual sheets failed, where ρλ differs over tenfold between directions, or where the tensors at 0 and 295 K lie very far apart. In PBEsol, VASP with BoltzTraP2 repeated 131 cells of up to 8 atoms within a median 2.5% for equal paths and 5% for equal times, though a tenth were over about 20% off, and the worst 73%. The finer settings moved the mean transverse magnetoresistance at 100 T nm by a median 0.3% of itself and up to 20%, where it's over 0.001%. HSE06's k-mesh is twice as coarse as the others', and neither it nor the phonons' meshes were tested.", "lab_check": "Our Hall coefficients missed their lab check, which was fixed beforehand for equal paths. In 15 nonmagnetic compounds at room temperature, two of them silicides and none an aluminide, the main method's differed from the measured ones by a median 59%, with one sign wrong, and 5 of 14 elements' signs were wrong too. For equal times the compounds' differed by 57%, with no sign wrong. With the phonons' own scattering they differed by 39%, with no sign wrong, in the 14 that gave a value. Most of the measurements are of films or were read off figures, and three doubtful ones were left out. Other studies of three of our worst misses, which we looked for only afterwards, differ from those used by up to tenfold and lie nearer to ours, so these figures may overstate our errors up to twofold.", "series": ["Crystals in I4/mmm with 1 Ca, 2 P and 2 X in the primitive cell: Hall coefficients", "Crystals in I4/mmm with 1 Ca, 2 Pd and 2 X in the primitive cell: Hall coefficients"], "doubts": ["Some of these results are doubtful; see the notes after them."], "with_the_phonons'_scattering": "Its phonons weren't calculated, so its stability is unchecked too.", "Hall_coefficient_at_295_K_for_assumed_scattering_1e-10_m3_C": {"r²SCAN": {"equal_mean_free_paths": {"field along a": 0.007, "field along c": 0.458, "mean": 0.157}, "equal_relaxation_times": {"field along a": -0.783, "field along c": 0.563, "mean": -0.334}}, "PBEsol": {"equal_mean_free_paths": {"field along a": -0.027, "field along c": 0.481, "mean": 0.143}, "equal_relaxation_times": {"field along a": -0.809, "field along c": 0.563, "mean": -0.352}}, "LAK": {"equal_mean_free_paths": {"field along a": 0.033, "field along c": 0.486, "mean": 0.184}, "equal_relaxation_times": {"field along a": -0.742, "field along c": 0.662, "mean": -0.274}}, "HSE06": {"equal_mean_free_paths": {"field along a": 0.082, "field along c": 0.439, "mean": 0.201}, "equal_relaxation_times": {"field along a": -0.736, "field along c": 0.535, "mean": -0.313}}, "r²SCAN with spin–orbit coupling": {"equal_mean_free_paths": {"field along a": 0.02, "field along c": 0.448, "mean": 0.163}, "equal_relaxation_times": {"field along a": -0.75, "field along c": 0.682, "mean": -0.273}}}, "its_mean_for_equal_paths": {"sign": "All 5 methods with a value have it positive, though they share that assumption.", "range_across_methods_1e-10_m3_C": 0.058, "as_percent_of_their_mean_size": 34.0, "equal_times_give_the_opposite_sign_in": ["r²SCAN", "PBEsol", "LAK", "HSE06", "r²SCAN with spin–orbit coupling"]}, "by_band_in_r²SCAN_for_equal_paths": {"about": "The bands near the Fermi level, upwards in energy, but for those with next to no part. Two that a screw axis sticks together on a face of the zone count as one.", "bands": [{"percent_of_the_conductivity": 53.0, "part_of_the_mean_Hall_coefficient_1e-10_m3_C": 0.854}, {"percent_of_the_conductivity": 47.0, "part_of_the_mean_Hall_coefficient_1e-10_m3_C": -0.696}]}, "magnetoresistance": {"about": "The rise of the resistivity in a field, in % and to no finer than 0.001, for equal paths. It depends only on the field times the path. A mean is over fields and currents along x, y and z. These values have no lab check.", "transverse_mean": {"r²SCAN": {"100 T nm": 0.27, "1000 T nm": 13.0}, "PBEsol": {"100 T nm": 0.29, "1000 T nm": 14.0}, "LAK": {"100 T nm": 0.26, "1000 T nm": 13.0}, "HSE06": {"100 T nm": 0.26, "1000 T nm": 13.0}, "r²SCAN with spin–orbit coupling": {"100 T nm": 0.25, "1000 T nm": 13.0}}, "longitudinal_mean": {"r²SCAN": {"100 T nm": 0.21, "1000 T nm": 12.0}, "PBEsol": {"100 T nm": 0.21, "1000 T nm": 12.0}, "LAK": {"100 T nm": 0.21, "1000 T nm": 12.0}, "HSE06": {"100 T nm": 0.21, "1000 T nm": 12.0}, "r²SCAN with spin–orbit coupling": {"100 T nm": 0.2, "1000 T nm": 12.0}}, "in_r²SCAN_at_100_T_nm": {"field along x": {"current along x": 0.24, "current along y": 0.33, "current along z": 0.3}, "field along y": {"current along x": 0.33, "current along y": 0.24, "current along z": 0.3}, "field along z": {"current along x": 0.19, "current along y": 0.19, "current along z": 0.16}}}, "Fermi_surface": {"r²SCAN": {"rho_lambda_1e-16_ohm_m2": {"along a": 16.2, "along c": 9.63, "mean": 13.2}, "mean_speed_1e5_m_s": 6.99, "ballistic_conductance_1e15_S_m2": {"(001)": 0.661, "(100)": 0.486, "(110)": 0.501, "(101)": 0.534, "(111)": 0.516}}, "PBEsol": {"rho_lambda_1e-16_ohm_m2": {"along a": 16.2, "along c": 9.54, "mean": 13.1}, "mean_speed_1e5_m_s": 6.65, "ballistic_conductance_1e15_S_m2": {"(001)": 0.668, "(100)": 0.488, "(110)": 0.505, "(101)": 0.536, "(111)": 0.518}}, "LAK": {"rho_lambda_1e-16_ohm_m2": {"along a": 16.2, "along c": 9.72, "mean": 13.3}, "mean_speed_1e5_m_s": 7.01, "ballistic_conductance_1e15_S_m2": {"(001)": 0.655, "(100)": 0.488, "(110)": 0.5, "(101)": 0.534, "(111)": 0.515}}, "HSE06": {"rho_lambda_1e-16_ohm_m2": {"along a": 16.3, "along c": 9.84, "mean": 13.4}, "mean_speed_1e5_m_s": 8.15, "ballistic_conductance_1e15_S_m2": {"(001)": 0.648, "(100)": 0.485, "(110)": 0.497, "(101)": 0.532, "(111)": 0.512}}, "r²SCAN with spin–orbit coupling": {"rho_lambda_1e-16_ohm_m2": {"along a": 16.3, "along c": 9.69, "mean": 13.3}, "mean_speed_1e5_m_s": 6.91, "ballistic_conductance_1e15_S_m2": {"(001)": 0.655, "(100)": 0.485, "(110)": 0.497, "(101)": 0.532, "(111)": 0.512}}}, "at_0_K": {"Hall_coefficient_1e-10_m3_C": {"r²SCAN": {"equal_mean_free_paths": {"field along a": 0.004, "field along c": 0.457, "mean": 0.155}, "equal_relaxation_times": {"field along a": -0.78, "field along c": 0.558, "mean": -0.334}}}, "largest_change_of_a_component_with_finer_meshes_and_sheets_in_r²SCAN": {"equal_mean_free_paths": {"1e-10_m3_C": 0.001, "percent_of_the_largest_component": 0.1}, "equal_relaxation_times": {"1e-10_m3_C": 0.001, "percent_of_the_largest_component": 0.1}}}, "copper_calculated_likewise": {"Hall_coefficient_at_295_K_1e-10_m3_C": {"with_the_phonons'_scattering": {"r²SCAN": -0.399, "PBEsol": -0.389, "RPBE": -0.477}, "equal_mean_free_paths": {"r²SCAN": -0.357, "PBEsol": -0.358, "LAK": -0.35, "HSE06": -0.375}, "equal_relaxation_times": {"r²SCAN": -0.452, "PBEsol": -0.453, "LAK": -0.444, "HSE06": -0.472}}, "transverse_magnetoresistance_at_100_T_nm_percent": {"r²SCAN": 0.027, "PBEsol": 0.027, "LAK": 0.027, "HSE06": 0.028}}, "structure_in_r²SCAN": {"conventional_cell": {"lengths_A": [4.1435, 4.1435, 9.704], "angles_deg": [90.0, 90.0, 90.0]}, "primitive_vectors_A": [[-2.0717, 2.0717, 4.852], [2.0717, -2.0717, 4.852], [2.0717, 2.0717, -4.852]], "fractional_sites": [["Ca", 0.0, 0.0, 0.0], ["Pd", 0.75, 0.25, 0.5], ["Pd", 0.25, 0.75, 0.5], ["P", 0.3883, 0.3883, 0.0], ["P", 0.6117, 0.6117, 0.0]]}, "notes_on_the_results": {"doubts": ["In HSE06 the program warned of a possible lower state, with a gap or unpaired spins, though true metals can get that warning too. None was searched for.", "The mean Hall coefficient's sign depends on the scattering: r²SCAN's for equal paths is the opposite of that for equal times, and so may be wrong.", "In r²SCAN its bands' parts of the mean Hall coefficient for equal paths nearly cancel, so unequal scattering could change even its sign."]}, "run_times": ["r²SCAN relaxation of the crystal, with a search for lower electronic states, in our DFT code (5 atoms): 404 s on 32 vCPUs (AMD EPYC 9755).", "r²SCAN Fermi sheets at 295 K, with their orbits in a magnetic field, in our DFT code (5 atoms): 42 s on 16 vCPUs (AMD EPYC).", "r²SCAN Fermi sheets at 0 K, with their orbits in a magnetic field, in our DFT code, 2 runs (5 atoms): 18 to 39 s each on 16 vCPUs (AMD EPYC).", "PBEsol Fermi sheets at 295 K, with their orbits in a magnetic field, in our DFT code (5 atoms): 50 s on 16 vCPUs (AMD EPYC).", "LAK Fermi sheets at 295 K, with their orbits in a magnetic field, in our DFT code (5 atoms): 49 s on 16 vCPUs (AMD EPYC).", "HSE06 Fermi sheets at 295 K, with their orbits in a magnetic field, in our DFT code (5 atoms): 146 s on 16 vCPUs (Intel Xeon).", "r²SCAN with spin–orbit coupling Fermi sheets at 295 K, with their orbits in a magnetic field, in our DFT code (5 atoms): 57 s on 16 vCPUs (AMD EPYC)."]}